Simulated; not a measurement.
{"formula": "Pt2Cu5", "space_group": "C2/m", "property": "optical response and colour of a metal", "method": {"name": "r²SCAN", "program": "dft", "known_error": "In our tests on 21 metals, its reflectance near 633 nm missed the measured one by 4 percentage points in the median, but by 19 to 28 in copper, TiN and AuAl₂, and in an earlier test by 38 in VN."}, "notes": ["The spectrum is that of independent particles, without local fields or spin–orbit coupling. The free electrons' damping isn't calculated, but taken as 0.1 eV. The transitions between bands are smeared by 0.1 eV, and their lifetimes, which would smooth peaks and dips, are left out.", "A reflectance is a flat surface's at normal incidence, and the colour is that of its mirror reflection in daylight. They and ε are means over polarisations. The film is free-standing and has that mean ε, and the sunlight is AM1.5G. The sphere is far smaller than the wavelength, and a value for a range is a mean over photon energy.", "r²SCAN puts the filled d bands of Cu too high, so any transitions from them begin too low, in a true metal by some tenths of an eV.", "The lowest plasmon is taken as the first energy at which ε₁ rises through zero with an ε₂ under 2, or under 5 if that zero is sharp."], "structure": {"cell": {"a": 8.175, "b": 3.787, "c": 5.789, "beta": 98.26}, "sites": [["Pt", "4i", 0.2908, 0, 0.8468], ["Cu", "2a", 0, 0, 0], ["Cu", "4i", 0.1373, 0, 0.429], ["Cu", "4i", 0.4248, 0, 0.2959]], "relaxed_in": "r²SCAN", "starting_structure": "a calculated one from the Alexandria database"}, "values": {"unscreened_plasma_energy_of_free_electrons_eV": 5.71, "least_unscreened_plasma_energy_over_polarisations_eV": 5.47, "polarisation_of_plasmon_and_onset": "in the direction in which the crystal conducts best", "lowest_plasmon_eV": null, "interband_onset_eV": null, "reflectance_percent": {"450 nm": 56, "550 nm": 62, "633 nm": 65, "650 nm": 66}, "permittivity_at_633_nm": {"ε1": -10, "ε2": 19}, "interband_ε2": {"0.5 eV": 78, "0.75 eV": 39, "1 eV": 32, "1.25 eV": 31, "1.5 eV": 26, "2 eV": 18, "3 eV": 10, "5 eV": 5.0}, "plasmonic_quality_−ε1/ε2_at_633_nm": 0.54, "colour_CIELAB": {"L*": 83, "a*": 0, "b*": 5, "C*": 5}, "sunlight_absorbed_by_an_opaque_piece_percent": 32, "daylight_through_a_10_nm_film_percent": 26, "width_of_hyperbolic_range_eV": 0.0, "absorption_of_a_small_sphere_in_water_um2_per_um3": {"400 to 700 nm": 19, "700 to 1350 nm": 4.3}, "mean_interband_ε2_from_800_to_2500_nm": 37}, "ground_state": {"method": "r²SCAN", "program": "dft", "energy_above_hull_meV_per_atom": 35, "magnetic_order": "none"}, "notes_on_the_results": {"notes": ["The free electrons' plasma energy is 5.71 eV (6.1 at 19° from a, 5.6 at 11° from c and 5.5 along b). The plasmon is given for light polarised in the direction in which the crystal conducts best. That polarisation's ε₁ first rises through zero at 5.22 eV, but with an ε₂ of 5.0 that is too damped to count as a plasmon. With such a loss a zero counts only if its width is under a fifth of its energy, and this one's width is 2.75 eV. That polarisation has no plasmon up to 24 eV.", "Up to 8 eV, the mean ε₂ of the transitions between bands has a local peak of 6.7 at 5.7 eV. For light polarised in the direction in which the crystal conducts best, the ε₂ of the transitions between bands is already over 1 at 0.3 eV, the lowest energy that is looked at, so no onset is given.", "Between 0.5 and 5 eV, a small sphere of it in water absorbs with its most prominent peak at 4.94 eV, where its cross-section for each volume is 79 μm² per μm³ and ε is −0.75 + 4.9i for the polarisation that absorbs most. The sphere's plasmon needs ε₁ near −3.5 and a small ε₂.", "From 7.51 eV to 7.82 eV, ε₁ is negative for one polarisation and positive for another, and that is the widest of several such stretches. But to count as hyperbolic it has to be larger in size than ε₂ in both, and no such range is 0.05 eV wide. Within that stretch it comes nearest at 7.64 eV, where ε is −0.12 + 3.4i at 23° from a and 0.11 + 3.4i along b."]}, "run_times": {"this_property": ["r²SCAN single point with independent-particle optics (7 atoms, 768 k-points, 192-point k-mesh for the optics, 106 bands, k·p interpolation between the k-points): 91 s on 4 vCPUs (AMD EPYC)."]}}